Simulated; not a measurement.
{"molecule": "TiMeCl3", "what": "The cross section and rate for the ionisation of trichloro(methyl)titanium by electrons, with its polarisability, in the gas", "formula": "CH3Cl3Ti", "ligands": {"Me": "methyl"}, "about": "Each species is calculated as one molecule in vacuum, in its lowest form found. Molecules are chosen to fill series, and some have never been made.", "series": ["The ions of MMeCl3, in the gas", "The ions of TiCl3X, in the gas", "The ions of TiMe₄₋ₙClₙ, in the gas", "The ions of TiMeClₙ, in the gas"], "method": {"structure": "The lowest form found of the neutral, a singlet, from starts that the learned potential OrbMol-v2 proposed. It was relaxed in ωB97X-D3(BJ), in PySCF.", "cross_section": "The binary-encounter-Bethe (BEB) model of Kim and Rudd (Phys. Rev. A 50, 3954), a formula with no fitted constant, on the binding and kinetic energies of Hartree–Fock orbitals from PySCF 2.15.1. Those are in def2-TZVP. The level with the largest share (98%) of the orbital that ωB97X-D3(BJ)'s ion lacks is moved to ωB97M-V's vertical ionisation energy, as is any that lies above that, and the others keep Hartree–Fock's energies, which are often too deep. The rates depend strongly on those levels, so they're rougher than the peak. It's the total over all the ions that a collision gives, but leaves out excitation followed by autoionisation. Orbitals of like energies are listed together. Atoms beyond Ne have that basis uncontracted, and SBKJC core potentials, after Huo and Kim (Chem. Phys. Lett. 319, 576). Ionisation from those cores is left out.", "on_G₀W₀'s_levels": "The same sum, on ωB97X-D3(BJ)'s orbitals in that basis, with their binding energies from PySCF's G₀W₀ (density-fitted, by analytic continuation), and with no level moved. Each estimates a band of the photoelectron spectrum, without spin–orbit coupling, though beyond about 20 eV a real band often breaks up into satellites. Levels that DFT puts deeper than 40 eV only keep DFT's energies, and are marked so. A level's make-up is Löwdin's, in the free atoms' orbitals.", "dipole_and_polarisability": "ωB97M-V without its VV10 term, in PySCF, with all electrons in x2c-TZVPPall and diffuse functions. The polarisability is the electronic part alone, from the dipole in small static fields."}, "checks_against_measurements": ["On 1 measured peak cross section of a transition metal's compound, BEB on Hartree–Fock's levels is off by 0.30 Å² (2.0%), but that is too few to judge. BEB on G₀W₀'s levels is off by 9.7%.", "The rates, and the cross sections away from the peak, aren't checked.", "On 23 measured first photoelectron bands of transition metals' compounds (mostly closed shells), G₀W₀ is off by a mean of 0.25 eV (2.6%) and at most 0.7 eV, which passes the limit of 5% that was set beforehand. Their deeper levels aren't checked.", "On 16 measured polarisabilities (of hydrides, halides, three metallocenes and OsO4), ωB97M-V is off by a mean of 0.31 Å³ (3.6%), which passes the limit of 6% that was set beforehand, as do its trends. It had no case like this one, so this counts as unchecked."], "vertical_ionisation_energy_eV": {"ωB97M-V": 10.9, "PBE0-D3(BJ)": 10.69, "r²SCAN-D4": 10.49, "B2GP-PLYP-D3(BJ)": 10.64, "CCSD(T)": 10.77}, "Hartree–Fock_orbitals_[binding_eV,kinetic_eV,electrons]": [[12.5, 24.0, 2], [12.5, 45.4, 2, "moved to the ionisation energy"], [13.0, 23.8, 4], [13.7, 23.3, 6], [14.4, 31.6, 4], [14.9, 26.3, 2], [16.2, 25.6, 4], [26.1, 34.6, 2], [29.6, 16.1, 6], [54.0, 66.3, 6], [84.4, 37.6, 2], [306.0, 435.9, 2]], "BEB_cross_section_Å²": {"12 eV": 0.0947, "15 eV": 1.27, "20 eV": 4.96, "30 eV": 9.84, "50 eV": 13.9, "70 eV": 14.7, "100 eV": 14.3, "200 eV": 11.3, "500 eV": 6.61, "1000 eV": 4.0}, "its_peak": {"eV": 74, "Å²": 14.7}, "BEB_rate_coefficient_for_Maxwellian_electrons_m³_per_s": {"kT = 2 eV": {"value": 1.8e-16, "with_the_methods'_highest_and_lowest_ionisation_energies": [1.8e-16, 1.9e-16]}, "kT = 3 eV": {"value": 2e-15, "with_the_methods'_highest_and_lowest_ionisation_energies": [2e-15, 2.1e-15]}, "kT = 5 eV": {"value": 1.6e-14, "with_the_methods'_highest_and_lowest_ionisation_energies": [1.6e-14, 1.7e-14]}, "kT = 10 eV": {"value": 9.6e-14, "with_the_methods'_highest_and_lowest_ionisation_energies": [9.6e-14, 9.7e-14]}}, "on_G₀W₀'s_levels": {"G₀W₀_levels_[binding_eV,kinetic_eV,electrons,make-up]": [[11.1, 48.4, 2, "61% C 2p, 23% Ti 3d"], [11.8, 24.4, 2, "100% Cl 3p"], [12.1, 24.6, 4, "92% Cl 3p"], [12.7, 24.8, 6, "89% Cl 3p"], [13.2, 34.9, 4, "79% Cl 3p"], [13.7, 27.2, 2, "85% Cl 3p"], [15.0, 26.3, 4, "56% C 2p, 34% H 1s"], [22.6, 35.3, 2, "52% C 2s, 40% H 1s"], [24.7, 16.3, 6, "90% Cl 3s"], [46.4, 65.2, 6, "98% Ti 3p", "DFT's"], [71.7, 37.0, 2, "97% Ti 3s", "DFT's"], [279.8, 435.5, 2, "99% C 1s", "DFT's"]], "BEB_cross_section_Å²": {"12 eV": 0.0956, "15 eV": 2.11, "20 eV": 6.31, "30 eV": 11.8, "50 eV": 16.0, "70 eV": 16.7, "100 eV": 16.1, "200 eV": 12.6, "500 eV": 7.32, "1000 eV": 4.42}, "its_peak": {"eV": 71, "Å²": 16.7}, "BEB_rate_coefficient_for_Maxwellian_electrons_m³_per_s": {"kT = 2 eV": 2.7e-16, "kT = 3 eV": 2.8e-15, "kT = 5 eV": 2.1e-14, "kT = 10 eV": 1.2e-13}, "agreement": "Its first level, at 11.09 eV, is 2% above ωB97M-V's vertical ionisation energy. Its peak is 14% above that on Hartree–Fock's levels, and its rate at kT = 3 eV is 39% above theirs."}, "in_ωB97M-V": {"dipole_moment_D": 1.58, "mean_polarisability_Å³": 13.9}, "atoms_in_ωB97X-D3(BJ)_Å": "Ti 0.000 0.000 0.000; C -1.199 0.602 1.504; H -1.746 -0.268 1.877; H -1.891 1.352 1.113; H -0.575 1.030 2.293; Cl 1.017 1.808 -0.652; Cl 1.322 -1.471 0.904; Cl -1.356 -0.832 -1.483", "run_times": ["ωB97X-D3(BJ) relaxations of a neutral species, with its vibrations, and its single points in four functionals and with spin–orbit coupling, and its ions at that structure, its Hartree–Fock orbitals and its dipole in small fields, in PySCF (8 atoms): 952 s on 4 vCPUs (AMD EPYC).", "ωB97X-D3(BJ) single points of a neutral and its cation, with the neutral's Hartree–Fock orbitals and G0W0 levels, in PySCF (8 atoms): 116 s on 4 vCPUs (AMD EPYC)."]}